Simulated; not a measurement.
{"formula": "CaNi2TeO6", "space_group": "R3", "property": "magnetic ground state among collinear orders", "method": {"name": "r²SCAN+U (U = 2.4 eV on Ni)", "program": "dft", "known_error": "On oxides and halides with a U in our tests, it told rightly whether a magnet has a net moment or is an antiferromagnet in 158 of 184, missed measured ordered moments by 0.3 μB on average, and gave an order to 10 of 11 that really have none. Its competing phases and elements may have used one too. Put on one zero, their energies agreed within 0.13 meV per atom in nine of ten, but about one magnetic run in fifty ended in another state."}, "notes": ["The moments are spins alone, and a site's is that within a sphere whose radius is about 0.4 of its atom's shortest bond.", "A label such as Ni1 counts that element's sites, in the structure's order.", "The values with spin–orbit coupling rest on a further run, with no atom moved and the spins started along c. All the others leave it out.", "In our tests on oxides of divalent Mn or Ni, the gap in r²SCAN with a U was mostly too narrow, by up to 1.8 eV."], "caution": "Some of these results are doubtful; see the notes after them.", "structure": {"cell": {"a": 5.256, "c": 14.368}, "sites": [["Ca", "3a", 0, 0, 0], ["Ni", "3a", 0, 0, 0.2049], ["Ni", "3a", 0, 0, 0.7139], ["Te", "3a", 0, 0, 0.5161], ["O", "9b", 0.0182, 0.3406, 0.1165], ["O", "9b", 0.0722, 0.7042, 0.2709]], "relaxed_in": "r²SCAN+U (U = 2.4 eV on Ni)", "starting_structure": "a calculated one from the Alexandria database"}, "values": {"magnetic_order": "ferrimagnetic", "kind_of_order_is_decided_in_this_method": true, "net_moment_μB_per_formula_unit": 0.0, "site_moments_μB": {"Ni1": 1.67, "Ni2": -1.69}, "with_spin_orbit": {"sizes_of_spin_moments_μB": {"Ni": 1.68}}, "without_it_on_the_same_k_points": {"sizes_of_spin_moments_μB": {"Ni": 1.68}}, "list_of_orders": [{"order": "the ground state's order (spins opposed in all of the Ni1–Ni2 pairs at 3.79 Å and all at 3.95 Å)", "energy_meV_per_magnetic_atom": -26}, {"order": "spins opposed in none of the Ni1–Ni2 pairs at 3.79 Å and all at 3.95 Å", "energy_meV_per_magnetic_atom": -24}, {"order": "spins opposed in 2/3 of the Ni1–Ni2 pairs at 3.79 Å and 2/3 at 3.95 Å", "energy_meV_per_magnetic_atom": -17.7}, {"order": "spins opposed in 1/3 of the Ni1–Ni2 pairs at 3.79 Å and 2/3 at 3.95 Å", "energy_meV_per_magnetic_atom": -17.4}, {"order": "parallel spins", "energy_meV_per_magnetic_atom": 0}]}, "ground_state": {"method": "r²SCAN+U", "program": "dft", "energy_above_hull_meV_per_atom": 18}, "notes_on_the_results": {"notes": ["By their coarse meshes of k-points, the list's energies can be several meV off.", "Its opposed Ni moments are equal, as in an antiferromagnet, and it counts as ferrimagnetic only because no symmetry relates their sites. Spins are opposed in all of the Ni1–Ni2 pairs at 3.79 Å and in all at 3.95 Å. The pairs that O bridges at over 140° are Ni–O–Ni at 3.95 Å (142°), all opposed.", "This is the lowest state found from nine collinear starts. The list's distances and energies, per Ni, are from rougher runs with fewer k-points, on the structure relaxed from parallel spins. With the two compared states relaxed and with the full k-points, this state lies 28 meV per Ni below parallel spins. The list leaves out further states, from −10.2 up."]}}